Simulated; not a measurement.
{"formula": "La4MgRh", "space_group": "F-43m", "property": "relaxed structure and formation energy", "method": {"name": "r²SCAN", "program": "dft", "known_error": "On alloys and other crystals with few anions or none in our tests, it missed measured formation enthalpies by 0.05 eV per atom and volumes by 1.5% on average. Its competing phases and elements may have used any of our builds. Put on one zero, their energies agreed within 0.13 meV per atom in nine of ten, but about one magnetic run in fifty ended in another state."}, "notes": ["A learned potential took the relaxation's first steps, and DFT finished it. No distortion of lower symmetry was looked for, except any that an order of spins or orbitals brings, so the crystal may be unstable against one.", "The hull is built from a list of measured and predicted phases of these elements, in the same method. Most of those were relaxed by a learned potential and then loosely by DFT, which in a few left the potential's cell as it was.", "In our tests the cohesive energies of 22 transition metals missed by 0.4 eV per atom on average, and a compound carries its elements' errors in proportion.", "The states at the Fermi level are averaged over about 0.1 eV.", "A label such as La1 counts that element's sites, in the structure's order.", "The formation energy is relative to double hcp La, hcp Mg and fcc Rh.", "Our list of phases has no other structure of this formula, so none was compared.", "The relaxed crystal is itself among the listed phases, one from the Materials Project."], "values": {"formation_energy_eV_per_atom": -0.383, "energy_above_hull_meV_per_atom": 0, "cohesive_energy_eV_per_atom": 4.2, "band_gap_eV": 0.0, "states_at_fermi_level_per_eV_per_atom": 0.87, "unenhanced_sommerfeld_coefficient_mJ_per_K2_per_mol_of_atoms": 2.05, "density_g_per_cm3": 6.07, "volume_Å3_per_atom": 31.11, "magnetic_order": "none", "dimensions_of_bonding": 3, "is_polar": false, "nearest_neighbours_Å": {"La–Rh": 2.95, "Mg–Mg": 3.17, "La–Mg": 3.51}, "neighbours": {"La1": "3 Rh at 2.95 Å, 9 La (3 at 3.67 and 6 at 3.88 Å) and 3 Mg at 3.70 Å", "La2": "2 Mg at 3.51 Å, 2 Rh at 3.66 Å and 10 La (2 at 3.67, 4 at 3.81 and 4 at 3.84 Å)", "La3": "2 Rh at 2.96 Å (153° apart), 2 Mg at 3.72 Å and 10 La (4 at 3.81, 4 at 3.84 and 2 at 3.88 Å)", "Mg": "3 Mg at 3.17 Å and 9 La (3 at 3.51, 3 at 3.70 and 3 at 3.72 Å) [icosahedron]", "Rh": "9 La (3 at 2.95, 3 at 2.96 and 3 at 3.66 Å)"}, "lowest_mixture_of_other_formulas": [{"formula": "La23Mg4Rh7", "space_group": "P6_3mc", "share_of_atoms": 0.809, "formation_energy_eV_per_atom": -0.443, "structure_is_from": "the Materials Project"}, {"formula": "LaMg", "space_group": "Pm-3m", "share_of_atoms": 0.111, "formation_energy_eV_per_atom": -0.125, "structure_is_from": "the Materials Project"}, {"formula": "La4Mg", "space_group": "I4/mmm", "share_of_atoms": 0.079, "formation_energy_eV_per_atom": -0.065, "structure_is_from": "the Materials Project"}], "energy_above_that_mixture_meV_per_atom": -6}, "structure": {"cell": {"a": 14.401}, "sites": [["La", "16e", 0.0953, 0.0953, 0.0953], ["La", "24f", 0.3115, 0, 0], ["La", "24g", 0.5615, 0.25, 0.25], ["Mg", "16e", 0.3279, 0.3279, 0.3279], ["Rh", "16e", 0.8912, 0.8912, 0.8912]], "relaxed_in": "r²SCAN", "before_relaxation": {"source": "a calculated one from the Materials Project", "space_group": "F-43m", "cell": {"a": 14.399}, "sites": [["La", "16e", 0.0953, 0.0953, 0.0953], ["La", "24f", 0.3114, 0, 0], ["La", "24g", 0.5616, 0.25, 0.25], ["Mg", "16e", 0.3279, 0.3279, 0.3279], ["Rh", "16e", 0.8913, 0.8913, 0.8913]]}}, "notes_on_the_results": {"notes": ["No lower state came from starting with parallel or opposed spins."]}, "run_times": {"relaxation_and_ground_state": ["The learned potential PET-MAD, first guess at the structure, which DFT may not use (24 atoms): 13 s on 4 vCPUs (AMD EPYC).", "r²SCAN single point, 2 runs (24 atoms): 40 s (4×4×4 k-mesh, light settings) and 75 s (16 k-points, spin-polarised) on 4 vCPUs (Intel Xeon).", "r²SCAN single point, 17 runs: from 12 s (24 atoms, 5×5×5 k-mesh) to 4.2 min (48 atoms, 32 k-points, spin-polarised, light settings) on 16 vCPUs, summing to 16 min.", "r²SCAN relaxation (24 atoms, 4×4×4 k-mesh, 5 steps): 79 s on 16 vCPUs (Intel Xeon).", "r²SCAN single point with band energies (24 atoms, 4×4×4 k-mesh, bands at 32 k-points): 31 s on 16 vCPUs (AMD EPYC).", "Together these used 4.9 vCPU-hours."]}}